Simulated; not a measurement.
{"formula": "PdPt3Ga2", "space_group": "Pmc2_1", "property": "optical response and colour of a metal", "method": {"name": "r²SCAN", "program": "dft", "known_error": "In our tests on 21 metals, its reflectance near 633 nm missed the measured one by 4 percentage points in the median, but by 19 to 28 in copper, TiN and AuAl₂, and in an earlier test by 38 in VN."}, "notes": ["The spectrum is that of independent particles, without local fields or spin–orbit coupling. The free electrons' damping isn't calculated, but taken as 0.1 eV. The transitions between bands are smeared by 0.1 eV, and their lifetimes, which would smooth peaks and dips, are left out.", "A reflectance is a flat surface's at normal incidence, and the colour is that of its mirror reflection in daylight. They and ε are means over polarisations. The film is free-standing and has that mean ε, and the sunlight is AM1.5G. The sphere is far smaller than the wavelength, and a value for a range is a mean over photon energy.", "The lowest plasmon is taken as the first energy at which ε₁ rises through zero with an ε₂ under 2, or under 5 if that zero is sharp. The strongest peak of energy loss can lie far higher. Over 8 eV ε₁ often grazes zero, so the plasmon can be many eV wide, and another zero could have counted. Its energy hasn't been tested against measurement."], "values": {"unscreened_plasma_energy_of_free_electrons_eV": 4.22, "least_unscreened_plasma_energy_over_polarisations_eV": 3.4, "polarisation_of_plasmon_and_onset": "along b", "lowest_plasmon_eV": 20.24, "interband_onset_eV": null, "reflectance_percent": {"450 nm": 51, "550 nm": 58, "633 nm": 62, "650 nm": 62}, "permittivity_at_633_nm": {"ε1": -6.7, "ε2": 23}, "interband_ε2": {"0.5 eV": 55, "0.75 eV": 42, "1 eV": 34, "1.25 eV": 37, "1.5 eV": 34, "2 eV": 21, "3 eV": 12, "5 eV": 7.0}, "plasmonic_quality_−ε1/ε2_at_633_nm": 0.3, "colour_CIELAB": {"L*": 81, "a*": 0, "b*": 7, "C*": 7}, "sunlight_absorbed_by_an_opaque_piece_percent": 39, "daylight_through_a_10_nm_film_percent": 24, "width_of_hyperbolic_range_eV": 0.0, "absorption_of_a_small_sphere_in_water_um2_per_um3": {"400 to 700 nm": 17, "700 to 1350 nm": 4.2}, "mean_interband_ε2_from_800_to_2500_nm": 39}, "structure": {"cell": {"a": 4.068, "b": 7.859, "c": 5.567}, "sites": [["Pd", "2a", 0, 0.0439, 0], ["Pt", "2a", 0, 0.3184, 0.3823], ["Pt", "2b", 0.5, 0.182, 0.704], ["Pt", "2b", 0.5, 0.4524, 0.0845], ["Ga", "2a", 0, 0.3557, 0.8396], ["Ga", "2b", 0.5, 0.14, 0.2501]], "relaxed_in": "r²SCAN", "starting_structure": "a guess, made by putting other elements into another crystal's structure, and relaxing or resizing it with learned potentials"}, "ground_state": {"method": "r²SCAN", "program": "dft", "energy_above_hull_meV_per_atom": 0, "magnetic_order": "none"}, "notes_on_the_results": {"notes": ["The free electrons' plasma energy is 4.22 eV (4.4 along a, 4.7 along b and 3.4 along c). The plasmon is given for light polarised along b, where the crystal conducts best. That polarisation's ε₁ first rises through zero at 1.15 eV, but with an ε₂ of 34 that is too damped to count as a plasmon. The lowest zero that is sharp, or has little loss, is the plasmon at 20.24 eV.", "For light polarised along b, the ε₂ of the transitions between bands is already over 1 at 0.3 eV, the lowest energy that is looked at, so no onset is given. A clear window, in which it stays under 1 just above the plasmon, is looked for only where the plasmon lies under 5 eV.", "At 633 nm, depending on the polarisation, it reflects 61% along a, 66% along b and 59% along c, a contrast of 7 points.", "The absorption of a small sphere of it in water has no strong, clear peak between 0.5 and 5 eV, but rises to 55 μm² per μm³ by 5 eV. The sphere's plasmon needs ε₁ near −3.5 and a small ε₂.", "From 3.64 eV to 4.45 eV, ε₁ is negative for one polarisation and positive for another, and that is the widest of several such stretches. But to count as hyperbolic it has to be larger in size than ε₂ in both, and no such range is 0.05 eV wide. Within that stretch it comes nearest at 4.23 eV, where ε is −0.49 + 8.8i along a, −0.50 + 7.0i along b and 0.50 + 7.8i along c."]}, "run_times": {"this_property": ["r²SCAN single point with independent-particle optics (12 atoms, 336 k-points, 168-point k-mesh for the optics, 195 bands, k·p interpolation between the k-points): 3.3 min on 4 vCPUs (AMD EPYC)."]}}